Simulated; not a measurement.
{"formula": "CoBO3", "space_group": "R-3c", "property": "Bader charges", "method": {"name": "r²SCAN+U (U = 2.3 eV on Co), with Bader's analysis of the density", "program": "our DFT code", "known_error": "In our tests on over 100 crystals, our DFT code's and VASP's mean charges of an element differed by 0.01 e in the median, and by about 0.3 e at most, in perchlorates, where our DFT code's match a calculation with all the electrons."}, "notes": ["A Bader charge is not an oxidation state: in a salt it's usually smaller, and in an alloy it also counts how the atoms share the space.", "Our own script averages the atoms' charges, and gives any maximum of the density on a bond between two like atoms of a non-metal or metalloid to those atoms.", "The remaining notes are on the crystal's structure and ground state.", "In a compound of low-spin Fe, Co or Ni without moments, the gap in r²SCAN+U can be too wide as well as too narrow."], "values": {"mean_charges_e": {"Co": 1.61, "B": 2.43, "O": -1.34}, "mean_basin_volumes_Å3": {"Co": 7.1, "B": 1.4, "O": 10.2}}, "structure": {"cell": {"a": 4.456, "c": 13.67}, "sites": [["Co", "6b", 0, 0, 0], ["B", "6a", 0, 0, 0.25], ["O", "18e", 0.3081, 0, 0.25]], "relaxed_in": "r²SCAN+U (U = 2.3 eV on Co)", "starting_structure": "a calculated one from the Open Quantum Materials Database"}, "ground_state": {"method": "r²SCAN+U", "program": "our DFT code", "energy_above_hull_meV_per_atom": 49, "magnetic_order": "none"}, "run_times": {"this_property": ["Our DFT code, r²SCAN+U single point with Bader charges (10 atoms, 480 k-points): 24 s on 4 vCPUs (AMD EPYC)."]}}